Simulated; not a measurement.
{"formula": "Na2PdF4", "space_group": "P2_1/c", "property": "electronic permittivity and Born charges", "method": {"name": "HSE06 perturbation theory, with the ions held, on the structure from r²SCAN", "program": "dft", "known_error": "In our tests of HSE06 on 19 crystals without moments, the electronic permittivity was typically 2% from the measured one, and at worst 35% too low."}, "notes": ["The indices and the reflectance, at normal incidence, hold well below the gap and above the vibrations, and the polarisability is by Clausius and Mossotti's relation. A single permittivity is a mean over directions, and the single index and the reflectance follow from the mean electronic permittivity. The principal indices are listed lowest first, and the birefringence is their spread.", "Tensors have x along a and y in the plane of a and b, and a Born tensor is that of the atom at its site's listed position, with a row for each direction of the field. An element's sites are numbered in the structure's order.", "The structure's stability wasn't tested in HSE06.", "The remaining notes are on the crystal's structure and ground state.", "In our tests on compounds of Rh, Ir, Pd, Pt or Au with oxygen or a halogen, the gap in r²SCAN was typically 30 to 50% narrower than HSE06's, which may itself be too wide."], "caution": "The crystal's structure or ground state is in some doubt; see the notes after the results.", "values": {"electronic_permittivity": 2.21, "refractive_index": 1.49, "principal_refractive_indices": [1.437, 1.507, 1.518], "birefringence": 0.08, "reflectance_below_the_gap": 0.038, "electronic_polarisability_Å3_per_formula_unit": 6.45, "electronic_permittivity_tensor": [[2.16, 0, 0.1], [0, 2.3, 0], [0.1, 0, 2.18]], "born_charges_e": [{"site": "Na", "mean": 1.11, "tensor": [[1.05, 0.01, -0.01], [-0.01, 1.18, 0.01], [0, 0.11, 1.11]]}, {"site": "Pd", "mean": 1.66, "tensor": [[1.07, 0.24, 0.66], [0.21, 2.21, -0.15], [0.59, -0.12, 1.7]]}, {"site": "F1", "mean": -0.98, "tensor": [[-0.81, 0.26, -0.1], [0.27, -1.4, 0.33], [-0.09, 0.3, -0.73]]}, {"site": "F2", "mean": -0.96, "tensor": [[-0.77, -0.12, -0.21], [-0.15, -0.89, -0.41], [-0.2, -0.36, -1.23]]}]}, "structure": {"cell": {"a": 3.396, "b": 5.581, "c": 9.929, "beta": 93.99}, "sites": [["Na", "4e", 0.2795, 0.0437, 0.3488], ["Pd", "2a", 0, 0, 0], ["F", "4e", 0.2153, 0.1942, 0.5738], ["F", "4e", 0.2166, 0.6796, 0.661]], "relaxed_in": "r²SCAN", "starting_structure": "a calculated one from the Materials Project"}, "ground_state": {"method": "r²SCAN", "program": "dft", "energy_above_hull_meV_per_atom": 0, "magnetic_order": "none"}, "notes_on_the_results": {"notes": ["The remaining notes are on the crystal's structure and ground state.", "One compound that might be among its lowest competing phases, Na₁₇Pd₁₅F₄₈ (from the Materials Project, space group P1, with 160 atoms in its primitive cell), went uncalculated, so the energy above the hull may be too low."]}, "run_times": {"this_property": ["HSE06 single point (14 atoms, 24 k-points): 10 s on 16 vCPUs (AMD EPYC).", "HSE06 DFPT permittivity and Born charges with their ground state (14 atoms, 24 k-points, further k-points of its own for the field's response): 33 s on 16 vCPUs (AMD EPYC).", "Together these used 11 vCPU-minutes."]}}